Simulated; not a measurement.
{"material": "amorphous Si₂Y₂O₇ on GaN", "family": "amorphous insulators on GaN and silicon carbide", "design": {"channel": "GaN", "host": "Si", "guest": "Y", "share": 0.5, "nitrogen": 0}, "what": "one periodic stack of amorphous Si₂Y₂O₇ and GaN(0001), with two interfaces", "formula": "Ga120Y20H18N120O79Si20", "method": "Quenched from the melt with the learned potential PET-MAD, and partly relaxed in r²SCAN with the channel's inner planes held. The barriers use this stack's line-up, HSE06 edges for the channel, and dielectric-dependent PBE0 edges for the vibrating glass. The channel is two mirrored halves, whose backs are capped with hydrogen and face each other across a gap.", "check_against_measurements": {"summary": "Barriers for holes were compared with 18 photoemission values from three groups, mostly of simple oxides on GaN. A change of insulator within one group's values was 0.63 eV off, against 1.03 eV for predicting no change, but among the metal oxides alone it was hardly better than predicting no change. Barriers for electrons failed the same check (1.6 eV off, no better than no change), and oxynitrides, the interface's own dipole and the other properties are unchecked.", "properties": {"barrier for holes": {"bar": "missed, with an error in a change of 0.63 eV, where 0.5 was allowed and predicting no change gives 1.03", "least_change_taken_as_resolved": "0.65 eV"}}, "failed": {"barrier for electrons": "an error in a change of 1.63 eV, against a bar of 0.50 and 1.60 for predicting no change"}}, "known_limit": "Against 12 measured cases on GaN and SiC, ten of this method's conduction edges were within about 0.8 eV, as often high as low. MgO's was about 3 eV too low, and that of an oxide of Al and Ti 1.5 eV too high. So a change in the barrier for electrons between insulators was no better than predicting none.", "caveats": ["By our own rule, a cell is partly crystallised if its cations' strongest Bragg peak is over half a perfect crystal's. Glassy ones have 0.15 to 0.4 of it, and some lie between.", "The hybrid's gaps of these glasses can miss those of real films by about 2 eV either way. Silica's is 9.9 eV against a measured 8.9 (Afanas'ev and Stesmans, 2000), and MgO's barriers on GaN are 2.3 eV for holes and 0.1 for electrons, against a measured 1.2 and 2.8 (Supardan and colleagues, 2019)."], "against_photoemission": "This very pair wasn't compared. In the check's SiO₂ on GaN, the barrier for holes is within 0.1 eV of the median of 2 series of measurements (whose values span 1.2 eV). This design may miss by another amount.", "quench_ps": 13.8, "partly_crystallised": false, "strongest_bragg_peak_of_the_cations": 0.219, "barriers_ev": {"electrons": 2.188, "holes": 1.956}, "r2scan_gap_at_one_k_point_ev": 2.406, "largest_force_left_ev_angstrom": 0.078, "structure_from_learned_potential": {"lattice_angstrom": [[9.567, 5.524, 0.0], [-9.567, 5.524, 0.0], [0.0, 0.0, 46.031]], "sites_fractional": [["Ga", 0.003, 0.5022, 0.6071], ["Ga", 0.1679, 0.8404, 0.61], ["Ga", 0.0006, 0.0059, 0.6069], ["Ga", 0.1668, 0.3377, 0.609], ["Ga", 0.3348, 0.668, 0.6066], ["Ga", 0.327, 0.1702, 0.6117], ["Ga", 0.5011, 0.5026, 0.6098], ["Ga", 0.6658, 0.8341, 0.6103], ["Ga", 0.4946, 0.9975, 0.6093], ["Ga", 0.673, 0.34, 0.6106], ["Ga", 0.8352, 0.6685, 0.6093], ["Ga", 0.8271, 0.1649, 0.6133], ["N", 0.1688, 0.6723, 0.5954], ["N", 0.3336, 0.0075, 0.5956], ["N", 0.1675, 0.1726, 0.594], ["N", 0.3334, 0.5001, 0.5944], ["N", 0.5016, 0.8358, 0.5949], ["N", 0.5017, 0.3345, 0.5979], ["N", 0.6694, 0.6698, 0.5956], ["N", 0.8285, 0.0009, 0.596], ["N", 0.6631, 0.1679, 0.5971], ["N", 0.8352, 0.5017, 0.5945], ["N", 0.0004, 0.8368, 0.5957], ["N", 0.9951, 0.3301, 0.5963], ["Ga", 0.167, 0.6679, 0.5528], ["Ga", 0.3335, 0.0017, 0.5535], ["Ga", 0.1677, 0.1678, 0.5526], ["Ga", 0.3332, 0.4991, 0.5526], ["Ga", 0.5011, 0.8343, 0.5528], ["Ga", 0.5, 0.3329, 0.5543], ["Ga", 0.6672, 0.6674, 0.5534], ["Ga", 0.8319, 0.0003, 0.5536], ["Ga", 0.6667, 0.1671, 0.5542], ["Ga", 0.8329, 0.4998, 0.5527], ["Ga", 0.0001, 0.8335, 0.5532], ["Ga", 0.9988, 0.3315, 0.5536], ["N", 0.0, 0.5, 0.5392], ["N", 0.1667, 0.8333, 0.5392], ["N", 0.0, 0.0, 0.5392], ["N", 0.1667, 0.3333, 0.5392], ["N", 0.3333, 0.6667, 0.5392], ["N", 0.3333, 0.1667, 0.5392], ["N", 0.5, 0.5, 0.5392], ["N", 0.6667, 0.8333, 0.5392], ["N", 0.5, 0.0, 0.5392], ["N", 0.6667, 0.3333, 0.5392], ["N", 0.8333, 0.6667, 0.5392], ["N", 0.8333, 0.1667, 0.5392], ["Ga", 0.0, 0.5, 0.4967], ["Ga", 0.1667, 0.8333, 0.4967], ["Ga", 0.0, 0.0, 0.4967], ["Ga", 0.1667, 0.3333, 0.4967], ["Ga", 0.3333, 0.6667, 0.4967], ["Ga", 0.3333, 0.1667, 0.4967], ["Ga", 0.5, 0.5, 0.4967], ["Ga", 0.6667, 0.8333, 0.4967], ["Ga", 0.5, 0.0, 0.4967], ["Ga", 0.6667, 0.3333, 0.4967], ["Ga", 0.8333, 0.6667, 0.4967], ["Ga", 0.8333, 0.1667, 0.4967], ["N", 0.1667, 0.6667, 0.4828], ["N", 0.3333, 1.0, 0.4828], ["N", 0.1667, 0.1667, 0.4828], ["N", 0.3333, 0.5, 0.4828], ["N", 0.5, 0.8333, 0.4828], ["N", 0.5, 0.3333, 0.4828], ["N", 0.6667, 0.6667, 0.4828], ["N", 0.8333, 1.0, 0.4828], ["N", 0.6667, 0.1667, 0.4828], ["N", 0.8333, 0.5, 0.4828], ["N", 0.0, 0.8333, 0.4828], ["N", 1.0, 0.3333, 0.4828], ["Ga", 0.1667, 0.6667, 0.4403], ["Ga", 0.3333, 1.0, 0.4403], ["Ga", 0.1667, 0.1667, 0.4403], ["Ga", 0.3333, 0.5, 0.4403], ["Ga", 0.5, 0.8333, 0.4403], ["Ga", 0.5, 0.3333, 0.4403], ["Ga", 0.6667, 0.6667, 0.4403], ["Ga", 0.8333, 1.0, 0.4403], ["Ga", 0.6667, 0.1667, 0.4403], ["Ga", 0.8333, 0.5, 0.4403], ["Ga", 0.0, 0.8333, 0.4403], ["Ga", 1.0, 0.3333, 0.4403], ["N", 0.0, 0.5, 0.4264], ["N", 0.1667, 0.8333, 0.4264], ["N", 0.0, 0.0, 0.4264], ["N", 0.1667, 0.3333, 0.4264], ["N", 0.3333, 0.6667, 0.4264], ["N", 0.3333, 0.1667, 0.4264], ["N", 0.5, 0.5, 0.4264], ["N", 0.6667, 0.8333, 0.4264], ["N", 0.5, 0.0, 0.4264], ["N", 0.6667, 0.3333, 0.4264], ["N", 0.8333, 0.6667, 0.4264], ["N", 0.8333, 0.1667, 0.4264], ["Ga", 0.0, 0.5, 0.3838], ["Ga", 0.1667, 0.8333, 0.3838], ["Ga", 0.0, 0.0, 0.3838], ["Ga", 0.1667, 0.3333, 0.3838], ["Ga", 0.3333, 0.6667, 0.3838], ["Ga", 0.3333, 0.1667, 0.3838], ["Ga", 0.5, 0.5, 0.3838], ["Ga", 0.6667, 0.8333, 0.3838], ["Ga", 0.5, 0.0, 0.3838], ["Ga", 0.6667, 0.3333, 0.3838], ["Ga", 0.8333, 0.6667, 0.3838], ["Ga", 0.8333, 0.1667, 0.3838], ["N", 0.1667, 0.6667, 0.3699], ["N", 0.3333, 1.0, 0.3699], ["N", 0.1667, 0.1667, 0.3699], ["N", 0.3333, 0.5, 0.3699], ["N", 0.5, 0.8333, 0.3699], ["N", 0.5, 0.3333, 0.3699], ["N", 0.6667, 0.6667, 0.3699], ["N", 0.8333, 1.0, 0.3699], ["N", 0.6667, 0.1667, 0.3699], ["N", 0.8333, 0.5, 0.3699], ["N", 0.0, 0.8333, 0.3699], ["N", 1.0, 0.3333, 0.3699], ["H", 0.3333, 1.0, 0.3478], ["H", 0.1667, 0.1667, 0.3478], ["H", 0.3333, 0.5, 0.3478], ["H", 0.5, 0.8333, 0.3478], ["H", 0.6667, 0.6667, 0.3478], ["H", 0.6667, 0.1667, 0.3478], ["H", 0.8333, 0.5, 0.3478], ["H", 0.0, 0.8333, 0.3478], ["H", 1.0, 0.3333, 0.3478], ["Ga", 0.9971, 0.4931, 0.9995], ["Ga", 0.1746, 0.8349, 0.9976], ["Ga", 0.0002, 0.9984, 0.0015], ["Ga", 0.1693, 0.3359, 0.9991], ["Ga", 0.3369, 0.6642, 0.0004], ["Ga", 0.3321, 0.1701, 0.9991], ["Ga", 0.5035, 0.5015, 0.0004], ["Ga", 0.667, 0.8346, 0.0001], ["Ga", 0.5038, 0.0018, 0.0002], ["Ga", 0.6693, 0.3336, 0.0014], ["Ga", 0.8305, 0.6628, 0.004], ["Ga", 0.8331, 0.1643, 0.0006], ["N", 0.1663, 0.6649, 0.0116], ["N", 0.3355, 0.0024, 0.0129], ["N", 0.1649, 0.1665, 0.0136], ["N", 0.3351, 0.4985, 0.0153], ["N", 0.5012, 0.8348, 0.0138], ["N", 0.5022, 0.3335, 0.0136], ["N", 0.6641, 0.6701, 0.0155], ["N", 0.8344, 0.9993, 0.0143], ["N", 0.667, 0.1654, 0.0147], ["N", 0.8352, 0.4976, 0.0155], ["N", 0.0052, 0.8315, 0.0128], ["N", 0.0011, 0.3296, 0.0142], ["Ga", 0.1664, 0.6664, 0.0554], ["Ga", 0.3337, 0.0005, 0.0558], ["Ga", 0.1669, 0.1677, 0.0562], ["Ga", 0.3334, 0.4995, 0.0567], ["Ga", 0.5004, 0.8335, 0.0563], ["Ga", 0.5003, 0.3335, 0.0562], ["Ga", 0.665, 0.667, 0.0571], ["Ga", 0.8332, 0.0001, 0.0566], ["Ga", 0.6666, 0.1663, 0.0567], ["Ga", 0.8338, 0.4988, 0.0572], ["Ga", 0.0017, 0.8334, 0.0563], ["Ga", 0.0007, 0.3328, 0.0562], ["N", 0.0, 0.5, 0.0703], ["N", 0.1667, 0.8333, 0.0703], ["N", 0.0, 0.0, 0.0703], ["N", 0.1667, 0.3333, 0.0703], ["N", 0.3333, 0.6667, 0.0703], ["N", 0.3333, 0.1667, 0.0703], ["N", 0.5, 0.5, 0.0703], ["N", 0.6667, 0.8333, 0.0703], ["N", 0.5, 0.0, 0.0703], ["N", 0.6667, 0.3333, 0.0703], ["N", 0.8333, 0.6667, 0.0703], ["N", 0.8333, 0.1667, 0.0703], ["Ga", 0.0, 0.5, 0.1128], ["Ga", 0.1667, 0.8333, 0.1128], ["Ga", 0.0, 0.0, 0.1128], ["Ga", 0.1667, 0.3333, 0.1128], ["Ga", 0.3333, 0.6667, 0.1128], ["Ga", 0.3333, 0.1667, 0.1128], ["Ga", 0.5, 0.5, 0.1128], ["Ga", 0.6667, 0.8333, 0.1128], ["Ga", 0.5, 0.0, 0.1128], ["Ga", 0.6667, 0.3333, 0.1128], ["Ga", 0.8333, 0.6667, 0.1128], ["Ga", 0.8333, 0.1667, 0.1128], ["N", 0.1667, 0.6667, 0.1268], ["N", 0.3333, 1.0, 0.1268], ["N", 0.1667, 0.1667, 0.1268], ["N", 0.3333, 0.5, 0.1268], ["N", 0.5, 0.8333, 0.1268], ["N", 0.5, 0.3333, 0.1268], ["N", 0.6667, 0.6667, 0.1268], ["N", 0.8333, 1.0, 0.1268], ["N", 0.6667, 0.1667, 0.1268], ["N", 0.8333, 0.5, 0.1268], ["N", 0.0, 0.8333, 0.1268], ["N", 1.0, 0.3333, 0.1268], ["Ga", 0.1667, 0.6667, 0.1693], ["Ga", 0.3333, 1.0, 0.1693], ["Ga", 0.1667, 0.1667, 0.1693], ["Ga", 0.3333, 0.5, 0.1693], ["Ga", 0.5, 0.8333, 0.1693], ["Ga", 0.5, 0.3333, 0.1693], ["Ga", 0.6667, 0.6667, 0.1693], ["Ga", 0.8333, 1.0, 0.1693], ["Ga", 0.6667, 0.1667, 0.1693], ["Ga", 0.8333, 0.5, 0.1693], ["Ga", 0.0, 0.8333, 0.1693], ["Ga", 1.0, 0.3333, 0.1693], ["N", 0.0, 0.5, 0.1832], ["N", 0.1667, 0.8333, 0.1832], ["N", 0.0, 0.0, 0.1832], ["N", 0.1667, 0.3333, 0.1832], ["N", 0.3333, 0.6667, 0.1832], ["N", 0.3333, 0.1667, 0.1832], ["N", 0.5, 0.5, 0.1832], ["N", 0.6667, 0.8333, 0.1832], ["N", 0.5, 0.0, 0.1832], ["N", 0.6667, 0.3333, 0.1832], ["N", 0.8333, 0.6667, 0.1832], ["N", 0.8333, 0.1667, 0.1832], ["Ga", 0.0, 0.5, 0.2257], ["Ga", 0.1667, 0.8333, 0.2257], ["Ga", 0.0, 0.0, 0.2257], ["Ga", 0.1667, 0.3333, 0.2257], ["Ga", 0.3333, 0.6667, 0.2257], ["Ga", 0.3333, 0.1667, 0.2257], ["Ga", 0.5, 0.5, 0.2257], ["Ga", 0.6667, 0.8333, 0.2257], ["Ga", 0.5, 0.0, 0.2257], ["Ga", 0.6667, 0.3333, 0.2257], ["Ga", 0.8333, 0.6667, 0.2257], ["Ga", 0.8333, 0.1667, 0.2257], ["N", 0.1667, 0.6667, 0.2396], ["N", 0.3333, 1.0, 0.2396], ["N", 0.1667, 0.1667, 0.2396], ["N", 0.3333, 0.5, 0.2396], ["N", 0.5, 0.8333, 0.2396], ["N", 0.5, 0.3333, 0.2396], ["N", 0.6667, 0.6667, 0.2396], ["N", 0.8333, 1.0, 0.2396], ["N", 0.6667, 0.1667, 0.2396], ["N", 0.8333, 0.5, 0.2396], ["N", 0.0, 0.8333, 0.2396], ["N", 1.0, 0.3333, 0.2396], ["H", 0.3333, 1.0, 0.2618], ["H", 0.1667, 0.1667, 0.2618], ["H", 0.3333, 0.5, 0.2618], ["H", 0.5, 0.8333, 0.2618], ["H", 0.6667, 0.6667, 0.2618], ["H", 0.6667, 0.1667, 0.2618], ["H", 0.8333, 0.5, 0.2618], ["H", 0.0, 0.8333, 0.2618], ["H", 1.0, 0.3333, 0.2618], ["O", 0.4533, 0.6484, 0.6945], ["O", 0.1918, 0.8719, 0.6488], ["O", 0.3022, 0.5146, 0.8229], ["Si", 0.1771, 0.0626, 0.8192], ["O", 0.1944, 0.3729, 0.9598], ["Y", 0.6746, 0.5051, 0.8683], ["O", 0.7542, 0.6097, 0.9684], ["O", 0.5042, 0.987, 0.959], ["Si", 0.3683, 0.9385, 0.9387], ["O", 0.1381, 0.1845, 0.8192], ["O", 0.6758, 0.5079, 0.9158], ["O", 0.9482, 0.6414, 0.9319], ["Si", 0.3422, 0.5045, 0.9496], ["O", 0.8568, 0.009, 0.9147], ["Si", 0.149, 0.1861, 0.6616], ["O", 0.4009, 0.0084, 0.7539], ["Si", 0.7829, 0.2046, 0.7316], ["O", 0.313, 0.8733, 0.857], ["Y", 0.1638, 0.0293, 0.928], ["O", 0.0932, 0.557, 0.8401], ["Y", 0.8046, 0.5341, 0.7338], ["O", 0.4792, 0.2885, 0.8827], ["O", 0.9014, 0.5612, 0.8781], ["O", 0.4681, 0.9711, 0.6495], ["O", 0.3865, 0.0337, 0.694], ["O", 0.4006, 0.854, 0.9122], ["O", 0.93, 0.4726, 0.7615], ["Si", 0.2107, 0.5186, 0.8489], ["O", 0.3076, 0.1258, 0.8411], ["O", 0.5842, 0.7814, 0.8973], ["O", 0.0483, 0.9102, 0.829], ["O", 0.6411, 0.8124, 0.6516], ["O", 0.0802, 0.1589, 0.6933], ["O", 0.5879, 0.4815, 0.7243], ["Y", 0.9719, 0.1661, 0.7917], ["Si", 0.7502, 0.0714, 0.8391], ["Si", 0.8162, 0.3085, 0.9485], ["O", 0.0212, 0.8108, 0.7377], ["O", 0.468, 0.4748, 0.9605], ["O", 0.171, 0.5633, 0.7312], ["Si", 0.9038, 0.8548, 0.745], ["O", 0.7, 0.8718, 0.9598], ["Y", 0.8326, 0.7749, 0.8084], ["O", 0.1534, 0.6724, 0.8983], ["O", 0.5968, 0.9988, 0.8248], ["O", 0.0094, 0.0506, 0.6453], ["Si", 0.0394, 0.4323, 0.7474], ["Y", 0.5899, 0.6916, 0.7316], ["O", 0.3166, 0.1778, 0.9598], ["Si", 0.3221, 0.9115, 0.67], ["Y", 0.1846, 0.548, 0.6803], ["Y", 0.1238, 0.7469, 0.8196], ["O", 0.3956, 0.2507, 0.758], ["O", 0.7241, 0.1009, 0.8726], ["Si", 0.4648, 0.6288, 0.8891], ["Si", 0.8389, 0.9079, 0.9418], ["O", 0.983, 0.9726, 0.9606], ["O", 0.5062, 0.7815, 0.762], ["Si", 0.7957, 0.6259, 0.9356], ["Y", 0.5552, 0.9802, 0.7784], ["O", 0.2315, 0.0284, 0.7889], ["Si", 0.4969, 0.6652, 0.6606], ["Y", 0.784, 0.3893, 0.8008], ["O", 0.2883, 0.1852, 0.6504], ["Y", 0.6143, 0.1587, 0.6793], ["Y", 0.4985, 0.1305, 0.851], ["Y", 0.503, 0.3045, 0.9317], ["O", 0.5095, 0.1561, 0.7994], ["O", 0.1295, 0.1179, 0.8903], ["O", 0.8177, 0.8668, 0.7174], ["O", 0.7036, 0.3398, 0.846], ["O", 0.7972, 0.2864, 0.914], ["O", 0.455, 0.5135, 0.7648], ["O", 0.0073, 0.5124, 0.6478], ["O", 0.9523, 0.3023, 0.725], ["O", 0.6728, 0.3107, 0.9605], ["O", 0.9391, 0.9686, 0.7712], ["Si", 0.0123, 0.6817, 0.8994], ["O", 0.9096, 0.5377, 0.6948], ["O", 0.3392, 0.6552, 0.871], ["O", 0.775, 0.723, 0.8527], ["O", 0.7177, 0.0709, 0.7099], ["O", 0.5073, 0.5344, 0.6486], ["O", 0.7229, 0.3672, 0.6518], ["O", 0.8027, 0.1618, 0.9606], ["O", 0.1311, 0.3807, 0.8687], ["O", 0.9517, 0.4396, 0.9618], ["O", 0.3647, 0.5172, 0.9144], ["O", 0.7692, 0.156, 0.766], ["Y", 0.2216, 0.8142, 0.7359], ["O", 0.4818, 0.5269, 0.867], ["Si", 0.3021, 0.7767, 0.8837], ["Y", 0.2818, 0.2896, 0.8655], ["O", 0.2204, 0.8684, 0.9561], ["O", 0.7757, 0.7101, 0.7601], ["O", 0.2368, 0.7419, 0.7822], ["O", 0.0549, 0.8423, 0.8932], ["O", 0.6492, 0.4312, 0.7749], ["Y", 0.6571, 0.9972, 0.9188], ["Si", 0.3893, 0.12, 0.7748], ["Si", 0.517, 0.4137, 0.7557], ["O", 0.8532, 0.6449, 0.6481], ["O", 0.2634, 0.7681, 0.6905], ["O", 0.7843, 0.1368, 0.6522], ["O", 0.9012, 0.6219, 0.8092], ["O", 0.7022, 0.2871, 0.7228], ["O", 0.3825, 0.0657, 0.9186], ["Si", 0.8689, 0.5183, 0.6611], ["O", 0.3528, 0.6575, 0.6465], ["O", 0.8357, 0.99, 0.8319], ["Y", 0.3133, 0.5857, 0.7792], ["O", 0.163, 0.3371, 0.6499], ["Y", 0.8985, 0.357, 0.871], ["Y", 0.8549, 0.0199, 0.6808], ["Y", 0.9177, 0.9192, 0.8746], ["O", 0.8204, 0.7753, 0.9229], ["O", 0.1016, 0.3794, 0.7733], ["O", 0.8583, 0.2308, 0.8251], ["O", 0.3642, 0.6518, 0.9617]]}, "structure_after_r2scan": {"lattice_angstrom": [[9.567, 5.524, 0.0], [-9.567, 5.524, 0.0], [0.0, 0.0, 46.031]], "sites_fractional": [["Ga", 0.0028, 0.5009, 0.6071], ["Ga", 0.1675, 0.8391, 0.6096], ["Ga", 0.0006, 0.0046, 0.6069], ["Ga", 0.1668, 0.3362, 0.6088], ["Ga", 0.3362, 0.6668, 0.6071], ["Ga", 0.3272, 0.1693, 0.6114], ["Ga", 0.5015, 0.502, 0.61], ["Ga", 0.6666, 0.8332, 0.61], ["Ga", 0.4943, 0.9969, 0.6089], ["Ga", 0.6722, 0.3379, 0.6103], ["Ga", 0.835, 0.6665, 0.6093], ["Ga", 0.827, 0.1636, 0.6132], ["N", 0.1698, 0.671, 0.5956], ["N", 0.3333, 0.0065, 0.5955], ["N", 0.1674, 0.1714, 0.594], ["N", 0.3338, 0.4991, 0.5945], ["N", 0.5018, 0.8351, 0.5951], ["N", 0.5016, 0.3339, 0.5978], ["N", 0.6696, 0.6687, 0.5956], ["N", 0.8291, 0.0004, 0.596], ["N", 0.6632, 0.1665, 0.597], ["N", 0.8351, 0.5, 0.5944], ["N", 1.0, 0.8355, 0.5957], ["N", 0.9953, 0.3291, 0.5963], ["Ga", 0.1673, 0.6678, 0.553], ["Ga", 0.3335, 0.0017, 0.5534], ["Ga", 0.1677, 0.1678, 0.5526], ["Ga", 0.3334, 0.4992, 0.5527], ["Ga", 0.501, 0.8341, 0.5529], ["Ga", 0.5, 0.333, 0.5543], ["Ga", 0.6673, 0.6672, 0.5534], ["Ga", 0.832, 0.0003, 0.5536], ["Ga", 0.6667, 0.1669, 0.554], ["Ga", 0.8329, 0.4998, 0.5526], ["Ga", 0.9999, 0.8333, 0.5532], ["Ga", 0.9988, 0.3314, 0.5536], ["N", 0.0, 0.5, 0.5392], ["N", 0.1667, 0.8333, 0.5392], ["N", 0.0, 0.0, 0.5392], ["N", 0.1667, 0.3333, 0.5392], ["N", 0.3333, 0.6667, 0.5392], ["N", 0.3333, 0.1667, 0.5392], ["N", 0.5, 0.5, 0.5392], ["N", 0.6667, 0.8333, 0.5392], ["N", 0.5, 0.0, 0.5392], ["N", 0.6667, 0.3333, 0.5392], ["N", 0.8333, 0.6667, 0.5392], ["N", 0.8333, 0.1667, 0.5392], ["Ga", 0.0, 0.5, 0.4967], ["Ga", 0.1667, 0.8333, 0.4967], ["Ga", 0.0, 0.0, 0.4967], ["Ga", 0.1667, 0.3333, 0.4967], ["Ga", 0.3333, 0.6667, 0.4967], ["Ga", 0.3333, 0.1667, 0.4967], ["Ga", 0.5, 0.5, 0.4967], ["Ga", 0.6667, 0.8333, 0.4967], ["Ga", 0.5, 0.0, 0.4967], ["Ga", 0.6667, 0.3333, 0.4967], ["Ga", 0.8333, 0.6667, 0.4967], ["Ga", 0.8333, 0.1667, 0.4967], ["N", 0.1667, 0.6667, 0.4828], ["N", 0.3333, 1.0, 0.4828], ["N", 0.1667, 0.1667, 0.4828], ["N", 0.3333, 0.5, 0.4828], ["N", 0.5, 0.8333, 0.4828], ["N", 0.5, 0.3333, 0.4828], ["N", 0.6667, 0.6667, 0.4828], ["N", 0.8333, 1.0, 0.4828], ["N", 0.6667, 0.1667, 0.4828], ["N", 0.8333, 0.5, 0.4828], ["N", 0.0, 0.8333, 0.4828], ["N", 1.0, 0.3333, 0.4828], ["Ga", 0.1667, 0.6667, 0.4403], ["Ga", 0.3333, 1.0, 0.4403], ["Ga", 0.1667, 0.1667, 0.4403], ["Ga", 0.3333, 0.5, 0.4403], ["Ga", 0.5, 0.8333, 0.4403], ["Ga", 0.5, 0.3333, 0.4403], ["Ga", 0.6667, 0.6667, 0.4403], ["Ga", 0.8333, 1.0, 0.4403], ["Ga", 0.6667, 0.1667, 0.4403], ["Ga", 0.8333, 0.5, 0.4403], ["Ga", 0.0, 0.8333, 0.4403], ["Ga", 1.0, 0.3333, 0.4403], ["N", 0.0, 0.5, 0.4264], ["N", 0.1667, 0.8333, 0.4264], ["N", 0.0, 0.0, 0.4264], ["N", 0.1667, 0.3333, 0.4264], ["N", 0.3333, 0.6667, 0.4264], ["N", 0.3333, 0.1667, 0.4264], ["N", 0.5, 0.5, 0.4264], ["N", 0.6667, 0.8333, 0.4264], ["N", 0.5, 0.0, 0.4264], ["N", 0.6667, 0.3333, 0.4264], ["N", 0.8333, 0.6667, 0.4264], ["N", 0.8333, 0.1667, 0.4264], ["Ga", 0.0, 0.5, 0.3838], ["Ga", 0.1667, 0.8333, 0.3838], ["Ga", 0.0, 0.0, 0.3838], ["Ga", 0.1667, 0.3333, 0.3838], ["Ga", 0.3333, 0.6667, 0.3838], ["Ga", 0.3333, 0.1667, 0.3838], ["Ga", 0.5, 0.5, 0.3838], ["Ga", 0.6667, 0.8333, 0.3838], ["Ga", 0.5, 0.0, 0.3838], ["Ga", 0.6667, 0.3333, 0.3838], ["Ga", 0.8333, 0.6667, 0.3838], ["Ga", 0.8333, 0.1667, 0.3838], ["N", 0.1667, 0.6667, 0.3699], ["N", 0.3333, 1.0, 0.3699], ["N", 0.1667, 0.1667, 0.3699], ["N", 0.3333, 0.5, 0.3699], ["N", 0.5, 0.8333, 0.3699], ["N", 0.5, 0.3333, 0.3699], ["N", 0.6667, 0.6667, 0.3699], ["N", 0.8333, 1.0, 0.3699], ["N", 0.6667, 0.1667, 0.3699], ["N", 0.8333, 0.5, 0.3699], ["N", 0.0, 0.8333, 0.3699], ["N", 1.0, 0.3333, 0.3699], ["H", 0.3333, 1.0, 0.3478], ["H", 0.1667, 0.1667, 0.3478], ["H", 0.3333, 0.5, 0.3478], ["H", 0.5, 0.8333, 0.3478], ["H", 0.6667, 0.6667, 0.3478], ["H", 0.6667, 0.1667, 0.3478], ["H", 0.8333, 0.5, 0.3478], ["H", 0.0, 0.8333, 0.3478], ["H", 1.0, 0.3333, 0.3478], ["Ga", 0.9947, 0.4917, 0.9989], ["Ga", 0.1747, 0.8356, 0.9968], ["Ga", 0.9992, 0.9955, 0.0019], ["Ga", 0.1697, 0.3366, 0.9986], ["Ga", 0.3362, 0.6654, 0.0005], ["Ga", 0.3303, 0.1695, 0.9988], ["Ga", 0.5036, 0.502, 0.9997], ["Ga", 0.6661, 0.8358, 0.0007], ["Ga", 0.5036, 0.0034, 0.9995], ["Ga", 0.6684, 0.3344, 0.0012], ["Ga", 0.8304, 0.6601, 0.0043], ["Ga", 0.8331, 0.1639, 0.0008], ["N", 0.1648, 0.6644, 0.0112], ["N", 0.3352, 0.0027, 0.0127], ["N", 0.1633, 0.1661, 0.0135], ["N", 0.3357, 0.4991, 0.0149], ["N", 0.5004, 0.8362, 0.0138], ["N", 0.5008, 0.3337, 0.0133], ["N", 0.6648, 0.6705, 0.015], ["N", 0.8348, 0.9994, 0.0146], ["N", 0.667, 0.1657, 0.0147], ["N", 0.8352, 0.495, 0.0162], ["N", 0.0049, 0.8292, 0.0132], ["N", 0.0018, 0.3302, 0.0137], ["Ga", 0.1657, 0.6662, 0.0552], ["Ga", 0.3337, 0.0005, 0.0556], ["Ga", 0.1667, 0.1678, 0.056], ["Ga", 0.3335, 0.4995, 0.0565], ["Ga", 0.5001, 0.8339, 0.0563], ["Ga", 0.5, 0.3335, 0.056], ["Ga", 0.6649, 0.6669, 0.0569], ["Ga", 0.8334, 0.0003, 0.0568], ["Ga", 0.6664, 0.1662, 0.0566], ["Ga", 0.8338, 0.4982, 0.0574], ["Ga", 0.0018, 0.8329, 0.0563], ["Ga", 0.0008, 0.3331, 0.056], ["N", 0.0, 0.5, 0.0703], ["N", 0.1667, 0.8333, 0.0703], ["N", 0.0, 0.0, 0.0703], ["N", 0.1667, 0.3333, 0.0703], ["N", 0.3333, 0.6667, 0.0703], ["N", 0.3333, 0.1667, 0.0703], ["N", 0.5, 0.5, 0.0703], ["N", 0.6667, 0.8333, 0.0703], ["N", 0.5, 0.0, 0.0703], ["N", 0.6667, 0.3333, 0.0703], ["N", 0.8333, 0.6667, 0.0703], ["N", 0.8333, 0.1667, 0.0703], ["Ga", 0.0, 0.5, 0.1128], ["Ga", 0.1667, 0.8333, 0.1128], ["Ga", 0.0, 0.0, 0.1128], ["Ga", 0.1667, 0.3333, 0.1128], ["Ga", 0.3333, 0.6667, 0.1128], ["Ga", 0.3333, 0.1667, 0.1128], ["Ga", 0.5, 0.5, 0.1128], ["Ga", 0.6667, 0.8333, 0.1128], ["Ga", 0.5, 0.0, 0.1128], ["Ga", 0.6667, 0.3333, 0.1128], ["Ga", 0.8333, 0.6667, 0.1128], ["Ga", 0.8333, 0.1667, 0.1128], ["N", 0.1667, 0.6667, 0.1268], ["N", 0.3333, 1.0, 0.1268], ["N", 0.1667, 0.1667, 0.1268], ["N", 0.3333, 0.5, 0.1268], ["N", 0.5, 0.8333, 0.1268], ["N", 0.5, 0.3333, 0.1268], ["N", 0.6667, 0.6667, 0.1268], ["N", 0.8333, 1.0, 0.1268], ["N", 0.6667, 0.1667, 0.1268], ["N", 0.8333, 0.5, 0.1268], ["N", 0.0, 0.8333, 0.1268], ["N", 1.0, 0.3333, 0.1268], ["Ga", 0.1667, 0.6667, 0.1693], ["Ga", 0.3333, 1.0, 0.1693], ["Ga", 0.1667, 0.1667, 0.1693], ["Ga", 0.3333, 0.5, 0.1693], ["Ga", 0.5, 0.8333, 0.1693], ["Ga", 0.5, 0.3333, 0.1693], ["Ga", 0.6667, 0.6667, 0.1693], ["Ga", 0.8333, 1.0, 0.1693], ["Ga", 0.6667, 0.1667, 0.1693], ["Ga", 0.8333, 0.5, 0.1693], ["Ga", 0.0, 0.8333, 0.1693], ["Ga", 1.0, 0.3333, 0.1693], ["N", 0.0, 0.5, 0.1832], ["N", 0.1667, 0.8333, 0.1832], ["N", 0.0, 0.0, 0.1832], ["N", 0.1667, 0.3333, 0.1832], ["N", 0.3333, 0.6667, 0.1832], ["N", 0.3333, 0.1667, 0.1832], ["N", 0.5, 0.5, 0.1832], ["N", 0.6667, 0.8333, 0.1832], ["N", 0.5, 0.0, 0.1832], ["N", 0.6667, 0.3333, 0.1832], ["N", 0.8333, 0.6667, 0.1832], ["N", 0.8333, 0.1667, 0.1832], ["Ga", 0.0, 0.5, 0.2257], ["Ga", 0.1667, 0.8333, 0.2257], ["Ga", 0.0, 0.0, 0.2257], ["Ga", 0.1667, 0.3333, 0.2257], ["Ga", 0.3333, 0.6667, 0.2257], ["Ga", 0.3333, 0.1667, 0.2257], ["Ga", 0.5, 0.5, 0.2257], ["Ga", 0.6667, 0.8333, 0.2257], ["Ga", 0.5, 0.0, 0.2257], ["Ga", 0.6667, 0.3333, 0.2257], ["Ga", 0.8333, 0.6667, 0.2257], ["Ga", 0.8333, 0.1667, 0.2257], ["N", 0.1667, 0.6667, 0.2396], ["N", 0.3333, 1.0, 0.2396], ["N", 0.1667, 0.1667, 0.2396], ["N", 0.3333, 0.5, 0.2396], ["N", 0.5, 0.8333, 0.2396], ["N", 0.5, 0.3333, 0.2396], ["N", 0.6667, 0.6667, 0.2396], ["N", 0.8333, 1.0, 0.2396], ["N", 0.6667, 0.1667, 0.2396], ["N", 0.8333, 0.5, 0.2396], ["N", 0.0, 0.8333, 0.2396], ["N", 1.0, 0.3333, 0.2396], ["H", 0.3333, 1.0, 0.2618], ["H", 0.1667, 0.1667, 0.2618], ["H", 0.3333, 0.5, 0.2618], ["H", 0.5, 0.8333, 0.2618], ["H", 0.6667, 0.6667, 0.2618], ["H", 0.6667, 0.1667, 0.2618], ["H", 0.8333, 0.5, 0.2618], ["H", 0.0, 0.8333, 0.2618], ["H", 1.0, 0.3333, 0.2618], ["O", 0.4691, 0.6558, 0.6953], ["O", 0.1897, 0.8712, 0.6483], ["O", 0.3027, 0.509, 0.8255], ["Si", 0.17, 0.0722, 0.8184], ["O", 0.194, 0.3776, 0.9592], ["Y", 0.679, 0.5164, 0.8692], ["O", 0.7498, 0.5797, 0.9701], ["O", 0.5037, 0.9945, 0.9582], ["Si", 0.368, 0.947, 0.9378], ["O", 0.1224, 0.1865, 0.8167], ["O", 0.6844, 0.4898, 0.9162], ["O", 0.9537, 0.6494, 0.9323], ["Si", 0.3412, 0.5111, 0.949], ["O", 0.8665, 0.9975, 0.9167], ["Si", 0.1505, 0.1847, 0.6616], ["O", 0.4088, 0.0192, 0.7545], ["Si", 0.7651, 0.1807, 0.7341], ["O", 0.3149, 0.8904, 0.8556], ["Y", 0.1534, 0.0387, 0.9264], ["O", 0.1063, 0.5799, 0.8369], ["Y", 0.7988, 0.5178, 0.7341], ["O", 0.4723, 0.2997, 0.8824], ["O", 0.9073, 0.569, 0.8783], ["O", 0.4659, 0.9736, 0.6494], ["O", 0.3758, 0.0127, 0.696], ["O", 0.4101, 0.8723, 0.9104], ["O", 0.9313, 0.4671, 0.762], ["Si", 0.211, 0.5325, 0.849], ["O", 0.3032, 0.1459, 0.8396], ["O", 0.5886, 0.7933, 0.8973], ["O", 0.0457, 0.9208, 0.8298], ["O", 0.6457, 0.8138, 0.6512], ["O", 0.0828, 0.1593, 0.6933], ["O", 0.5847, 0.4761, 0.7268], ["Y", 0.9594, 0.1607, 0.7871], ["Si", 0.7616, 0.0824, 0.8381], ["Si", 0.8035, 0.2995, 0.9487], ["O", 0.0411, 0.8235, 0.7357], ["O", 0.4678, 0.4812, 0.9595], ["O", 0.1618, 0.5438, 0.7287], ["Si", 0.9154, 0.8538, 0.7433], ["O", 0.6979, 0.8725, 0.9607], ["Y", 0.832, 0.7827, 0.8072], ["O", 0.1598, 0.7012, 0.8976], ["O", 0.5978, 0.0174, 0.8314], ["O", 0.0107, 0.0499, 0.6454], ["Si", 0.0383, 0.4224, 0.7481], ["Y", 0.5984, 0.6933, 0.7335], ["O", 0.3089, 0.1793, 0.9598], ["Si", 0.3184, 0.9033, 0.6692], ["Y", 0.1823, 0.538, 0.6795], ["Y", 0.1353, 0.7701, 0.8173], ["O", 0.3922, 0.2537, 0.7608], ["O", 0.7878, 0.1015, 0.8729], ["Si", 0.4666, 0.6423, 0.8891], ["Si", 0.832, 0.8899, 0.9432], ["O", 0.9771, 0.9521, 0.9617], ["O", 0.5191, 0.7793, 0.7653], ["Si", 0.7934, 0.6101, 0.9373], ["Y", 0.5251, 0.957, 0.7852], ["O", 0.2252, 0.0243, 0.7896], ["Si", 0.5037, 0.6664, 0.6612], ["Y", 0.8039, 0.4105, 0.8039], ["O", 0.2893, 0.1828, 0.6503], ["Y", 0.6176, 0.1538, 0.6795], ["Y", 0.4884, 0.1424, 0.8513], ["Y", 0.4942, 0.3036, 0.9312], ["O", 0.4951, 0.148, 0.8022], ["O", 0.1309, 0.1351, 0.8887], ["O", 0.8242, 0.8634, 0.7163], ["O", 0.7065, 0.3453, 0.8481], ["O", 0.7794, 0.2676, 0.9141], ["O", 0.4667, 0.5191, 0.769], ["O", 0.0046, 0.5065, 0.6477], ["O", 0.9395, 0.271, 0.7318], ["O", 0.6596, 0.2975, 0.9607], ["O", 0.9449, 0.9666, 0.7692], ["Si", 0.0111, 0.6954, 0.8994], ["O", 0.9005, 0.5253, 0.6947], ["O", 0.342, 0.6708, 0.8704], ["O", 0.778, 0.7344, 0.852], ["O", 0.7111, 0.0594, 0.7094], ["O", 0.5115, 0.5343, 0.6488], ["O", 0.7199, 0.3612, 0.6514], ["O", 0.802, 0.1586, 0.9608], ["O", 0.1263, 0.4003, 0.87], ["O", 0.9376, 0.4349, 0.9613], ["O", 0.3632, 0.5293, 0.9138], ["O", 0.7377, 0.1224, 0.7674], ["Y", 0.2416, 0.8357, 0.7322], ["O", 0.4889, 0.5424, 0.8676], ["Si", 0.308, 0.7959, 0.8824], ["Y", 0.2826, 0.3089, 0.864], ["O", 0.2216, 0.8724, 0.9557], ["O", 0.7907, 0.7066, 0.7584], ["O", 0.2722, 0.7658, 0.7833], ["O", 0.0359, 0.8515, 0.8943], ["O", 0.6525, 0.4255, 0.7771], ["Y", 0.6714, 0.0037, 0.9193], ["Si", 0.3856, 0.1201, 0.7763], ["Si", 0.5201, 0.4141, 0.7589], ["O", 0.8524, 0.6399, 0.6478], ["O", 0.2591, 0.757, 0.6884], ["O", 0.7853, 0.1356, 0.6524], ["O", 0.9131, 0.6384, 0.8084], ["O", 0.6995, 0.2752, 0.7234], ["O", 0.3715, 0.0695, 0.9175], ["Si", 0.8655, 0.5118, 0.6609], ["O", 0.3578, 0.6553, 0.647], ["O", 0.8243, 0.9892, 0.8239], ["Y", 0.3179, 0.5842, 0.7814], ["O", 0.1643, 0.3358, 0.6497], ["Y", 0.8984, 0.356, 0.8728], ["Y", 0.8565, 0.0173, 0.6812], ["Y", 0.9148, 0.9409, 0.8716], ["O", 0.7894, 0.747, 0.9264], ["O", 0.1101, 0.3855, 0.7747], ["O", 0.8624, 0.2416, 0.824], ["O", 0.3617, 0.6567, 0.9616]]}, "definitions": "The barrier for holes is the channel's valence edge less the insulator's, and that for electrons is the insulator's conduction edge less the channel's. By our own rule, the glass's valence edge passes over one filled level for every 20 anions, which in oxides usually puts it 0.2 to 0.7 eV under the highest, and with nitrogen can put it further. Its conduction edge passes over up to as many empty levels that are spread over fewer than ten atoms.", "run_times": ["r²SCAN and HSE06 on the channel's crystal (4 atoms): 11 s on 16 vCPUs (Intel Xeon).", "melt, quench and vibrations of the glass with PET-MAD, 6 runs (110 atoms): 1,613 to 2,934 s each on 4 vCPUs (AMD EPYC).", "r²SCAN relaxation of the glass in the DFT code, 6 runs (110 atoms): 93 to 789 s each on 16 vCPUs (AMD EPYC, Intel Xeon).", "levels of the glass in the DFT code, once with HSE06 and twice with dielectric-dependent PBE0, 6 runs (110 atoms): 239 to 396 s each on 16 vCPUs (AMD EPYC, Intel Xeon).", "melt and quench of the insulator on the channel with PET-MAD, 10 runs (287 atoms): 650 to 1,681 s each on 16 vCPUs (AMD EPYC, Intel Xeon).", "r²SCAN relaxation of the stack in the DFT code, 10 runs (377 atoms): 355 to 463 s each on 16 vCPUs (AMD EPYC)."]}